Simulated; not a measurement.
{"formula": "Cs3Ba2USe6", "space_group": "C2/m", "property": "altermagnetism and spin splitting", "method": {"name": "r²SCAN+rVV10", "program": "dft", "known_error": "Its classing of a given order agreed with a second analysis for all 137 antiferromagnets in our tests, so it is as sure as the calculated order and structure."}, "notes": ["In the calculated order, spins are opposed in half of the U–U pairs at 7.92 Å and in all at 7.95 Å. The real crystal's pattern can be another.", "The values leave out spin–orbit coupling.", "The remaining notes are on the crystal's structure and ground state.", "A partly filled 5f shell has several states in r²SCAN, and a calculation can end in one that is up to 0.1 eV per atom above the lowest, with another gap and another ranking of the magnetic orders.", "The moments on uranium are the spins alone, without the orbital moment, which opposes the spin and is usually as large or larger. The real moments on uranium, and their order, may be quite different, or they may vanish.", "r²SCAN puts the filled 5f levels of uranium too high and the empty ones too low, so the real gap may be much wider than r²SCAN's.", "With spin–orbit coupling a gap in r²SCAN+rVV10 is usually too narrow, so it needn't be nearer the real one than the gap without.", "r²SCAN+rVV10 can choose the wrong magnetic order, or give one to a crystal that really has none."], "caution": "The crystal's structure or ground state is in some doubt; see the notes after the results.", "values": {"is_altermagnet": false, "largest_spin_moment_within_a_sphere_μB": 1.35}, "structure": {"cell": {"a": 7.953, "b": 13.705, "c": 8.619, "beta": 107.78}, "sites": [["Cs", "2a", 0, 0, 0], ["Cs", "4g", 0, 0.3231, 0], ["Ba", "4h", 0, 0.1655, 0.5], ["U", "2d", 0, 0.5, 0.5], ["Se", "4i", 0.2798, 0, 0.6985], ["Se", "8j", 0.2088, 0.3554, 0.6934]], "relaxed_in": "r²SCAN+rVV10", "starting_structure": "a calculated one from the Alexandria database"}, "ground_state": {"method": "r²SCAN+rVV10", "program": "dft", "energy_above_hull_meV_per_atom": 0, "magnetic_order": "antiferromagnetic"}, "notes_on_the_results": {"notes": ["It isn't an altermagnet, since a translation takes one spin's atoms to the other's, which makes the two spins' bands the same at every k-point. None of the orders that were searched is one.", "The remaining notes are on the crystal's structure and ground state.", "The spins lie 7.9 Å or more apart and hardly couple, so they would be paramagnetic at all but the lowest temperatures.", "The ground state's band edges weren't searched for again with spin–orbit coupling, so its gap with that may be too wide."]}}